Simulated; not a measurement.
{"formula": "Na2TlCeBr6", "space_group": "R3", "property": "band gap", "method": {"name": "HSE06, without phonons or spin–orbit coupling", "program": "dft", "known_error": "We have no test on such magnets, and in our tests on 44 magnetic insulators of 3d metals HSE06 missed the measured gap by 0.7 eV on average."}, "notes": ["Spin–orbit coupling, which is left out, may narrow this gap.", "In our tests on 202 insulators with thallium, it took 0.15 eV off the gap in the median, and up to 1.0.", "Coordinates of k are in the reciprocal axes of the conventional cell.", "The remaining notes are on the crystal's structure and ground state.", "r²SCAN+U can choose the wrong magnetic order, or give one to a crystal that really has none."], "caution": "The crystal's structure or ground state is in some doubt; see the notes after the results.", "structure": {"cell": {"a": 7.614, "c": 20.669}, "sites": [["Na", "3a", 0, 0, 0], ["Na", "3a", 0, 0, 0.4874], ["Tl", "3a", 0, 0, 0.1991], ["Ce", "3a", 0, 0, 0.6818], ["Br", "9b", 0.0109, 0.3412, 0.7513], ["Br", "9b", 0.0177, 0.6123, 0.2558]], "relaxed_in": "r²SCAN+U (U = 1 eV on Ce)", "starting_structure": "a calculated one from the Alexandria database"}, "values": {"band_gap_eV": 4.56, "gap_type": "direct", "valence_top_at": "zone-boundary point k = (0, 0, 1.5)", "conduction_bottom_at": "zone-boundary point k = (0, 0, 1.5)", "least_direct_gap_eV": 4.56, "band_gap_with_spin_orbit_eV": null, "sizes_of_the_largest_moments_within_atomic_spheres_μB": {"Ce": 0.99}}, "ground_state": {"method": "r²SCAN+U", "program": "dft", "energy_above_hull_meV_per_atom": 33, "band_gap_eV": 2.14, "band_gap_with_spin_orbit_eV": 2.05, "magnetic_order": "ferromagnetic", "kind_of_order_is_decided_in_this_method": false}, "notes_on_the_results": {"notes": ["Both edges belong to the majority spin.", "HSE06 with spin–orbit coupling isn't set up here for magnets. The change that the coupling makes in r²SCAN+U would leave a gap of 4.47 eV, but what it does to this partly filled shell there needn't hold in HSE06.", "The remaining notes are on the crystal's structure and ground state.", "The magnetic order is undecided, since the lowest states are too close to rank with confidence. The spins lie 7.6 Å or more apart and hardly couple, so they would be paramagnetic at all but the lowest temperatures."]}, "run_times": {"this_property": ["HSE06 single point with band energies (10 atoms, 25 k-points, bands at 4 k-points, spin-polarised): 3.6 min on 16 vCPUs (Intel Xeon)."]}}